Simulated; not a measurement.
{"formula": "Na2LiRhH4", "space_group": "Cmcm", "property": "relaxed structure and formation energy", "method": {"name": "r²SCAN", "program": "dft", "known_error": "On compounds other than oxides and halides in our tests, it missed measured formation enthalpies by 0.06 eV per atom and volumes by 1.6% on average. Its competing phases and elements may have used any of our builds. Put on one zero, their energies agreed within 0.13 meV per atom in nine of ten, but about one magnetic run in fifty ended in another state."}, "notes": ["A learned potential took the relaxation's first steps, and DFT finished it. No distortion of lower symmetry was looked for, except any that an order of spins or orbitals brings, so the crystal may be unstable against one.", "The hull is built from a list of measured and predicted phases of these elements, in the same method. Most of those were relaxed by a learned potential and then loosely by DFT, which in a few left the potential's cell as it was.", "In our tests the cohesive energies of 22 transition metals missed by 0.4 eV per atom on average, and a compound carries its elements' errors in proportion.", "The formation energy leaves out zero-point energy, which matters with so much hydrogen.", "A label such as H1 counts that element's sites, in the structure's order.", "The formation energy is relative to bcc Na, bcc Li, fcc Rh and H₂ molecules.", "Our list of phases has no other structure of this formula, so none was compared."], "values": {"formation_energy_eV_per_atom": -0.367, "energy_above_hull_meV_per_atom": 25, "cohesive_energy_eV_per_atom": 2.68, "band_gap_eV": 0.92, "gap_is_direct": false, "least_direct_gap_eV": 0.97, "density_g_per_cm3": 2.76, "volume_Å3_per_atom": 12.03, "magnetic_order": "none", "dimensions_of_bonding": 3, "is_polar": false, "nearest_neighbours_Å": {"Rh–H": 1.65, "Li–H": 2.04, "Na–H": 2.2}, "neighbours": {"Na": "5 H (4 at 2.20 to 2.26 and 1 at 2.58 Å)", "Li": "6 H (2 at 2.04 and 4 at 2.47 Å)", "Rh": "4 H (2 at 1.65 and 2 at 1.68 Å) [RhH₄ square]", "H1": "1 Rh at 1.65 Å, 2 Na at 2.24 and 2.26 Å and 2 Li at 2.47 Å", "H2": "1 Rh at 1.68 Å, 1 Li at 2.04 Å and 3 Na (2 at 2.20 and 1 at 2.58 Å)"}, "shortest_distances_of_other_pairs_Å": {"Li–Rh": 2.73, "Na–Rh": 2.98, "Na–Na": 3.06, "Na–Li": 3.2}, "lowest_mixture_of_other_formulas": [{"formula": "Na3RhH6", "space_group": "Pnma", "share_of_atoms": 0.577, "formation_energy_eV_per_atom": -0.415, "structure_is_from": "the Materials Project"}, {"formula": "Li3RhH4", "space_group": "I4/mmm", "share_of_atoms": 0.308, "formation_energy_eV_per_atom": -0.477, "structure_is_from": "Alexandria"}, {"formula": "Na", "share_of_atoms": 0.077}, {"formula": "LiRh3", "space_group": "Imm2", "share_of_atoms": 0.038, "formation_energy_eV_per_atom": -0.138, "structure_is_from": "the Materials Project"}], "energy_above_that_mixture_meV_per_atom": 25}, "structure": {"cell": {"a": 4.273, "b": 9.109, "c": 9.888}, "sites": [["Na", "8f", 0, 0.1642, 0.0773], ["Li", "4c", 0, 0.4816, 0.25], ["Rh", "4c", 0, 0.7945, 0.25], ["H", "8f", 0, 0.0738, 0.6356], ["H", "8f", 0, 0.3363, 0.6301]], "relaxed_in": "r²SCAN", "before_relaxation": {"source": "a calculated one, made by putting other elements into a structure from the Materials Project or the Crystallography Open Database and relaxing it with the learned potential PET-OMat", "space_group": "Cmcm", "cell": {"a": 4.257, "b": 9.203, "c": 10.113}, "sites": [["Na", "8f", 0, 0.1616, 0.0758], ["Li", "4c", 0, 0.4788, 0.25], ["Rh", "4c", 0, 0.7872, 0.25], ["H", "8f", 0, 0.0808, 0.6377], ["H", "8f", 0, 0.3432, 0.6328]]}}, "notes_on_the_results": {"notes": ["Through its 5 H, Na shares edges with 3 Na, 2 Li and 1 Rh, and corners with 2 Na (Na–H–Na 153°), 3 Li and 3 Rh. Through its 6 H, Li shares edges with 4 Na, 2 Li and 3 Rh, and corners with 6 Na. Through its 4 H, Rh shares edges with 2 Na and 3 Li, and corners with 6 Na.", "No moments survive from a start with parallel spins.", "The band gap is indirect, from a point near k = (0.5, 0.25, 0) to a point near k = (0.56, 0, 0). At their nearest, the two edges' k-points lie 0.19 Å⁻¹ apart. The least direct gap lies at a point near k = (0.55, 0.01, 0.01). Here k is in the reciprocal axes of the conventional cell.", "At its size, the gap in r²SCAN is typically 20 to 40% too narrow, by our tests, and can be under half the real one."]}, "run_times": {"relaxation_and_ground_state": ["The learned potential PET-MAD, first guess at the structure, which DFT may not use (16 atoms): 16 s on 4 vCPUs (AMD EPYC).", "r²SCAN single point, 2 runs (16 atoms): 4 s (192 k-points) and 5 s (48 k-points, spin-polarised) on 16 vCPUs (AMD EPYC).", "r²SCAN relaxation (16 atoms, 48 k-points, 6 steps): 10 s on 4 vCPUs (AMD EPYC 9R45).", "r²SCAN single point with band energies (16 atoms, 48 k-points, bands at 77 k-points): 13 s on 4 vCPUs (AMD EPYC).", "r²SCAN single point with band energies (16 atoms, 48 k-points, bands at 51 k-points): 12 s on 16 vCPUs (Intel Xeon).", "r²SCAN single point with band energies (16 atoms, 48 k-points, bands at 36 k-points): 2 s on one H100 GPU.", "Together these used 8.2 vCPU-minutes and 2 s of an H100."]}}